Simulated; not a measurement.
{"formula": "VRh6Sb", "space_group": "P4/mmm", "property": "electric field gradients and quadrupole couplings", "method": {"name": "r²SCAN", "program": "dft", "known_error": "In our tests on 74 crystals, 83 quadrupole couplings of various elements lay typically 10% from the measured ones, and within 25% four times in five, though small ones can be far off."}, "notes": ["The gradients are for atoms at rest. Vzz is the tensor's principal value of largest size. A coupling is the size of eQVzz/h, for the isotope's tabulated quadrupole moment Q (Stone, IAEA, INDC(NDS)-0833, 2021). A site's number counts its element's sites in the structure's order.", "Spin–orbit coupling is left out, which can move the gradients at and beside Sb. In our tests it moved some heavy elements' by next to nothing, and Bi's in Bi₂Se₃ by over half."], "caution": "Some of these results are doubtful; see the notes after them.", "values": {"sites": {"V": {"Vzz_1e21_V_per_m2": 0.88, "asymmetry": 0.0, "isotope": "51V", "quadrupole_coupling_size_MHz": 1.11, "highest_NQR_line_MHz": 0.238}, "Rh1": {"Vzz_1e21_V_per_m2": -3.17, "asymmetry": 0.0}, "Rh2": {"Vzz_1e21_V_per_m2": -4.18, "asymmetry": 0.0}, "Rh3": {"Vzz_1e21_V_per_m2": -5.67, "asymmetry": 0.06}, "Sb": {"Vzz_1e21_V_per_m2": 6.65, "asymmetry": 0.0, "Vzz_axis": "along c", "isotope": "121Sb", "quadrupole_coupling_size_MHz": 87.3, "highest_NQR_line_MHz": 26.2}}}, "structure": {"cell": {"a": 3.848, "c": 7.715}, "sites": [["V", "1a", 0, 0, 0], ["Rh", "1c", 0.5, 0.5, 0], ["Rh", "1d", 0.5, 0.5, 0.5], ["Rh", "4i", 0, 0.5, 0.2343], ["Sb", "1b", 0, 0, 0.5]], "relaxed_in": "r²SCAN", "starting_structure": "a calculated one from the Alexandria database"}, "ground_state": {"method": "r²SCAN", "program": "dft", "energy_above_hull_meV_per_atom": 0, "magnetic_order": "none"}, "notes_on_the_results": {"notes": ["By Löwdin's projections, Sb's p orbital along the axis of Vzz holds 1.06 electrons, and the two across it 1.08 each on average. These counts move charge from anions to cations, so they compare only between sites with like neighbours, and to about 0.03 electron. In our tests an imbalance of under 0.2 electron followed the gradient poorly.", "At V, Rh1, Rh2 and Rh3, a coarser mesh of k-points may change the gradient by up to a quarter, or by 0.04 × 10²¹ V/m² where it is small."]}, "run_times": {"this_property": ["r²SCAN single point with electric field gradients (8 atoms, 3,388 k-points): 17 s on 16 vCPUs (AMD EPYC).", "r²SCAN single point with electric field gradients (8 atoms, 1,620 k-points): 29 s on 4 vCPUs (AMD EPYC).", "r²SCAN single point (8 atoms, 810 k-points): 20 s on 4 vCPUs (AMD EPYC).", "Together these used 7.8 vCPU-minutes."]}}